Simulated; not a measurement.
{"formula": "Mg2Au4Zn3", "space_group": "C2/m", "property": "optical response and colour of a metal", "method": {"name": "r²SCAN", "program": "dft", "known_error": "In our tests on 21 metals, its reflectance near 633 nm missed the measured one by 4 percentage points in the median, but by 19 to 28 in copper, TiN and AuAl₂, and in an earlier test by 38 in VN."}, "notes": ["The spectrum is that of independent particles, without local fields or spin–orbit coupling. The free electrons' damping isn't calculated, but taken as 0.1 eV. The transitions between bands are smeared by 0.1 eV, and their lifetimes, which would smooth peaks and dips, are left out.", "A reflectance is a flat surface's at normal incidence, and the colour is that of its mirror reflection in daylight. They and ε are means over polarisations. The film is free-standing and has that mean ε, and the sunlight is AM1.5G. The sphere is far smaller than the wavelength, and a value for a range is a mean over photon energy.", "r²SCAN puts the filled d bands of Au too high, so any transitions from them begin too low, in a true metal by some tenths of an eV.", "The lowest plasmon is taken as the first energy at which ε₁ rises through zero with an ε₂ under 2, or under 5 if that zero is sharp."], "structure": {"cell": {"a": 8.609, "b": 4.154, "c": 8.473, "beta": 104.13}, "sites": [["Mg", "4i", 0.3139, 0, 0.7794], ["Au", "4i", 0.0345, 0, 0.3404], ["Au", "4i", 0.3492, 0, 0.1129], ["Zn", "2a", 0, 0, 0], ["Zn", "4i", 0.3482, 0, 0.44]], "relaxed_in": "r²SCAN", "starting_structure": "a calculated one from the Alexandria database"}, "values": {"unscreened_plasma_energy_of_free_electrons_eV": 7.61, "least_unscreened_plasma_energy_over_polarisations_eV": 7.37, "polarisation_of_plasmon_and_onset": "none, as they are those of the mean ε", "lowest_plasmon_eV": null, "interband_onset_eV": null, "reflectance_percent": {"450 nm": 75, "550 nm": 79, "633 nm": 81, "650 nm": 81}, "permittivity_at_633_nm": {"ε1": -22, "ε2": 15}, "interband_ε2": {"0.5 eV": 99, "0.75 eV": 57, "1 eV": 36, "1.25 eV": 28, "1.5 eV": 24, "2 eV": 14, "3 eV": 6.5, "5 eV": 3.6}, "plasmonic_quality_−ε1/ε2_at_633_nm": 1.5, "colour_CIELAB": {"L*": 91, "a*": 0, "b*": 3, "C*": 3}, "sunlight_absorbed_by_an_opaque_piece_percent": 19, "daylight_through_a_10_nm_film_percent": 24, "width_of_hyperbolic_range_eV": 0.0, "absorption_of_a_small_sphere_in_water_um2_per_um3": {"400 to 700 nm": 14, "700 to 1350 nm": 2.1}, "mean_interband_ε2_from_800_to_2500_nm": 44}, "ground_state": {"method": "r²SCAN", "program": "dft", "energy_above_hull_meV_per_atom": 38, "magnetic_order": "none"}, "notes_on_the_results": {"notes": ["The free electrons' plasma energy is 7.61 eV (7.8 nearly perpendicular to the bc plane, 7.6 at 4° from c and 7.4 along b). The mean ε₁ first rises through zero at 8.74 eV, but with an ε₂ of 2.3 that is too damped to count as a plasmon. With such a loss a zero counts only if its width is under a fifth of its energy, and this one's width is more than that energy. The mean ε has no plasmon up to 22 eV.", "The mean ε₂ of the transitions between bands is already over 1 at 0.3 eV, the lowest energy that is looked at, so no onset is given.", "At 633 nm, depending on the polarisation, the reflectance runs from 79 to 83%, a contrast of 4 points.", "The absorption of a small sphere of it in water has no strong, clear peak between 0.5 and 5 eV, but rises to 124 μm² per μm³ by 5 eV. The sphere's plasmon needs ε₁ near −3.5 and a small ε₂."]}, "run_times": {"this_property": ["r²SCAN single point with independent-particle optics (9 atoms, 384 k-points, 192-point k-mesh for the optics, 113 bands, k·p interpolation between the k-points): 1.7 min on 4 vCPUs (AMD EPYC)."]}}